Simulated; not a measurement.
{"formula": "C2H6AlF4N5", "space_group": "Fdd2", "property": "Bader charges", "method": {"name": "r²SCAN+rVV10, with Bader's analysis of the density", "program": "our DFT code", "known_error": "In our tests on over 100 crystals, our DFT code's and VASP's mean charges of an element differed by 0.01 e in the median, and by about 0.3 e at most, in perchlorates, where our DFT code's match a calculation with all the electrons."}, "notes": ["Sites are numbered by element in the order of the structure's list, and are given only where an element's atoms differ by 0.05 e or more.", "A Bader charge is not an oxidation state: in a salt it's usually smaller, and in an alloy it also counts how the atoms share the space.", "Our own script averages the atoms' charges, and gives any maximum of the density on a bond between two like atoms of a non-metal or metalloid to those atoms.", "The remaining notes are on the crystal's structure and ground state.", "The gap in r²SCAN+rVV10 is typically 20 to 30% too narrow, by our tests."], "structure": {"cell": {"a": 20.472, "b": 35.799, "c": 3.597}, "sites": [["Al", "16b", 0.0668, 0.0139, 0.038], ["C", "16b", 0.0158, 0.3309, 0.8319], ["C", "16b", 0.0588, 0.3868, 0.9039], ["N", "16b", -0.001, 0.1109, 0.2375], ["N", "16b", 0.012, 0.2936, 0.8467], ["N", "16b", 0.0275, 0.146, 0.189], ["N", "16b", 0.0697, 0.35, 0.96], ["N", "16b", 0.0985, 0.4142, 0.0049], ["H", "16b", 0.0255, 0.0878, 0.1683], ["H", "16b", 0.0329, 0.2183, 0.3202], ["H", "16b", 0.0449, 0.2796, 1.0041], ["H", "16b", 0.0877, 0.4407, 0.9337], ["H", "16b", 0.1092, 0.3376, 0.0868], ["H", "16b", 0.1085, 0.1585, 0.8867], ["F", "16b", 0.0208, 0.4695, 0.5419], ["F", "16b", 0.0633, 0.0138, 0.5384], ["F", "16b", 0.0911, 0.061, 0.0472], ["F", "16b", 0.1071, 0.2429, 0.2782]], "relaxed_in": "r²SCAN+rVV10", "starting_structure": "a measured one from the Crystallography Open Database"}, "values": {"mean_charges_e": {"Al": 2.64, "C": 1.73, "N": -1.14, "H": 0.52, "F": -0.88}, "charges_of_unlike_sites_e": {"C1": 1.69, "C2": 1.77, "N1": -0.94, "N2": -1.31, "N3": -0.8, "N4": -1.36, "N5": -1.31, "H1": 0.55, "H2": 0.52, "H3": 0.48, "H4": 0.49, "H5": 0.57, "H6": 0.52}, "mean_basin_volumes_Å3": {"Al": 3.0, "C": 4.7, "N": 15.4, "H": 2.6, "F": 14.7}}, "ground_state": {"method": "r²SCAN+rVV10", "program": "our DFT code", "energy_above_hull_meV_per_atom": 91, "magnetic_order": "none"}, "run_times": {"this_property": ["Our DFT code, r²SCAN+rVV10 single point with Bader charges (72 atoms, 96 k-points): 90 s on 16 vCPUs (AMD EPYC)."]}}